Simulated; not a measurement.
{"film": "amorphous In–Sn oxide (In:Sn = 9:1)", "defect": "a proton", "series": "Protons in whole cells of amorphous oxides, from film to film", "method": "Plane-wave PAW DFT in our DFT code, at the one k-point (¼, ¼, ¼) and at the film's own fixed lattice. r²SCAN found the structures, with the middle of a smooth cutoff at 330 eV in the searches and then at 540 eV. HSE06, DD-PBE0 and HISS are single points at those structures, at 510 eV. DD-PBE0 has 1/ε∞ = 0.242 of exact exchange, by the film's calculated ε∞, and HISS is a double range-separated hybrid. An even number of electrons was relaxed without spin, and then tested for a lower magnetic state in r²SCAN, but not in the hybrids. \"HSE06, relaxed\" has each structure converged again in HSE06. The search alone was at the k-point (½, ½, ½). A site is named by the metals about its O in the perfect film. The proton was relaxed from three starts on every O, and from more on the lower ones, with no anneal of the film. The hydride was relaxed in holes throughout the cell, and again about the lowest. A minimum or a hop wasn't kept if its atoms that move over 0.5 Å are 20 or more, and form a chain across the cell, and so join their own images. A glass can relax for good when it's disturbed. So at low or limiting minima the defect was undone and the film relaxed, and any gain of over 0.05 eV was added back there, and at each minimum that is nearer to that film than to the first. That test can miss a gain, so a low site may still owe some of its depth to one. It can also find a gain that a form hadn't taken, which puts that form too high. At −1, H was also searched throughout the cell as a hydroxyl beside two electrons that metals trap, mostly by drawing two metals together as the O between them made way, or by making room for a lone pair on any Sn, Sb or Ge. That search was at (¼, ¼, ¼), and passed over any form whose undoing left the glass itself lower. Each such form has its own correction for images. It had no hops, so how fast it arises is unknown. Hops between those minima were then tried in rounds, the likeliest to carry the flow first, by nudged elastic bands or from guessed saddles, and each saddle was converged and relaxed down both sides. It gets the lesser of their gains, and lies no lower than either. A converged elastic band also joins its own ends, at its top, and a low one that failed to was run longer, with twice the images. A band can step over a narrow saddle or a gain, or pass through a minimum or a hop that spans the cell, and so may join its ends too low. The search paired only minima whose O lie within 3.5 Å in the perfect film, and tried at most two hops between two O. But the film can shift two O together, so a last stage also allowed pairs whose O lie further apart, and any hop that was guessed to be low. It tried those that were likely to lower the way across, in up to six rounds. The long-range barrier is the top of the lowest way that was found from a site to its own periodic image, over the cell's lowest site, without the zero-point energy. The diffusivity D is that of one defect in equilibrium on the whole periodic network, as the mean of three axes. The search aims at the lowest way in any direction, so D is often that of one channel, which repeats from cell to cell. Rates are from harmonic transition-state theory with quantum modes and no thermal expansion, times Skodje and Truhlar's tunnelling factor for a parabolic barrier. A prefactor is one saddle's rate divided by exp(−barrier/kT), so it includes the zero-point energy, which the barrier leaves out. Every method's rate has r²SCAN's prefactor, in which any other mode within 15 cm⁻¹ of zero counts as 15. The modes are the whole cell's, at the search's settings. A site's share of the time includes its vibrations' free energy, and a rate from the lowest site counts only for that site's share. Only the sites and saddles that matter most were converged at 540 eV, and have their own hybrids and modes. The rest keep the search's energies, moved as those moved on average, though a hybrid can reorder them by a few tenths of an eV. A step's free energy is never taken as lower than that of either end. Where unconverged minima more than halved D in that way, the weightiest were converged too. A missed hop would make D too low, and a missed deeper site too high. A real film also has rarer and deeper sites than one cell, and other defects that trap, so fewer defects should move more slowly there. A formation energy has the Fermi level at the same method's conduction edge, with the atoms at rest, counts O from ½O₂ and H from ½H₂, and has Kumagai and Oba's correction for a charge's images, as the mean over the cell's converged structures at that charge. The level is the Fermi level at which the lowest forms that were found at the two charges tie, wherever they lie in the cell. It's counted from that edge, so one in the gap is negative. D at the edge is for the Fermi level at the conduction edge, if the proton freely becomes the cell's lowest hydride or, where that was searched, its lowest hydroxyl beside two trapped electrons, which are assumed not to move. It counts H's own three modes in each. A hydride can in fact hop, which may raise it by several decades where the (+1/−1) level is in the gap, while a lower form at −1 would lower it. A metal counts as bonded to O and to H within 2.65 and 2.45 Å for In and 2.6 and 2.35 Å for Sn. A bond to O is broken or made if it passes that by 0.15 Å on both sides.", "film's_making": "The film is modelled by 6 cubic and periodic cells of 153 atoms, with no surface and no hydrogen of their own. They're fully oxidised (In at +3, Sn at +4), so no cation dopes them, and they have no carriers. A learned potential cooled each from a melt, at 30 K/ps from 1,900 to 700 K, at no pressure. Its cations began mixed at random, and cells so small can't show whether they would separate. 6 more of this film's cells were dropped for beginning to crystallise. r²SCAN relaxed the cells to zero pressure, though a cube keeps a shear stress, mostly of 1 to 2 GPa, and aged them: it put a vacancy (neutral, and +2) or a proton at each O, or a hydride beside each metal atom, relaxed, undid that and relaxed again, and kept forms that were over 0.04 eV lower with no O–O or metal–metal bond. A wider search can still find lower ones. A sputtered or ALD film isn't made so, and its structure may differ.", "known_errors": "The following tests are of the same methods in amorphous In–Ga–Zn oxides, and not in this film. In six cells of different compositions, r²SCAN's search went on with more starts at every O and about 70% more hops, but within its limits on which minima it pairs. That moved the barrier by at most 0.04 eV (3%), and D at 300 °C by at most 0.4 of a decade. An anneal by a learned potential, of 32 ps at up to 900 K, then led to a deeper site in two, by 0.12 and 0.18 eV (9 and 15% of the barrier, and about a decade in D), or in all six, by up to 0.5, if changes that span the cell count. In 14 cells the lowest site and the two weightiest saddles were converged again in a cell eight times as large, in r²SCAN at the lower cutoff and with no new search. The heights of 27 saddles moved by 0.12 eV (root mean square; 9% of the mean barrier), and by up to 0.3, while 1 didn't converge. None of those cells was of lowered density. Some of a site's depth in a hybrid may be a gain of the film's that r²SCAN lacks. The remaining tests were of single hops in such films. At the full cutoff and with opposite finite differences, 12 hops' r²SCAN prefactors moved by 0.08 of a decade (root mean square; 20%), but the harmonic approximation itself wasn't tested. At the same structures, 31 r²SCAN barriers differed in VASP by 0.05 eV (root mean square; 6%). Against the RPA at the same structures, 36 barriers of defects with H were on average 12% lower in r²SCAN, and 7 to 8% in HSE06 and DD-PBE0, while HISS's scattered by 12%. For 24 of bare vacancies, the root mean square difference was 5% in HSE06 and DD-PBE0, 10% in r²SCAN and 14% in HISS.", "lab_check": "Nothing that this method gives for defects in this film has been checked against measurements. Against six measured amorphous oxides with Sn or Mg, HSE06's gaps were on average 31% too narrow, and HISS's and DD-PBE0's 12 and 15% off (root mean squares). What follows is of the same method in oxides of In, Ga and Zn alone. For H⁺ in crystalline In₂O₃, HSE06's diffusivity at 450 °C was 6 times the measured one, within our bar of 30 times, but its activation energy was 44% (0.21 eV) too high, which misses our bar of 25%. In amorphous InGaZnO₄, HSE06's diffusivity (a geometric mean of eight cells) was off from four measured ones by a factor of 12 (from the logarithms' root mean square), within the bar of 30, being about 12 times too low at 100 °C and 19 times too high at 400. Its activation energy was 54% (0.44 eV) over the slope through those four, which misses the bar of 25%, and the other methods' were 46 to 68% over. The search was widened after the first comparison, in which HSE06 had a factor of 14 and 61%. The four are from one study, by way of a later paper's figure, of films rich in H whose ratio we took to be 1:1:1, and don't lie on one line: deuterium's slope up to 200 °C is 0.89 eV, and H's from 300 °C is 1.29. In crystalline ZnO, where we set no bar as measured slopes disagree, HSE06's diffusivity at 300 °C was about 85 times two measured ones, which traps may lower. Models of films' anneals and transistors' drift that were built on like calculations have missed their tests against measurements.", "cell": {"name": "cell 6", "atoms": "In54 Sn6 O93", "side_Å": 12.64, "film's_density_g/cm³": 6.94, "defects_per_cm³": "5e+20"}, "search": "420 relaxations and 368 tried hops (8 of them in the last stage) gave 288 minima and 271 saddles that were kept. Of those, 3 sites and 17 tops were converged at 540 eV and kept, which in r²SCAN at 300 °C have 99% of the defect's time and 68% of the resistance. The main ones are given.", "lowest_sites": [{"site": "O 77 (In3)", "hydrogen": [{"nearest_O_Å": 0.992, "next_O_Å": 1.67, "between_those_O_Å": 2.61, "nearest_O's_metals": "In at 2.20 Å (6 O), In at 2.28 Å (5 O), In at 2.30 Å (6 O)", "Bader_charge_e": 0.62}], "film's_change": {"furthest_move": "O by 0.82 Å", "move_over_0.5_Å": "1 O and 1 In", "bonds_broken": "1 In–O and 1 Sn–O", "bonds_made": "3 In–O"}, "over_the_lowest_eV": {"r²SCAN": 0.0, "HSE06": 0.0, "DD-PBE0": 0.0, "HISS": 0.0, "HSE06, relaxed": 0.0}, "share_of_the_defect's_time_in_r²SCAN": {"100 °C": "64%", "400 °C": "36%"}}, {"site": "O 77 (In3)", "hydrogen": [{"nearest_O_Å": 0.99, "next_O_Å": 1.7, "between_those_O_Å": 2.64, "nearest_O's_metals": "In at 2.21 Å (6 O), In at 2.29 Å (6 O), In at 2.32 Å (5 O)", "Bader_charge_e": 0.61}], "film's_change": {"furthest_move": "O by 0.36 Å", "bonds_made": "1 In–O"}, "over_the_lowest_eV": {"r²SCAN": 0.0, "HSE06": 0.01, "DD-PBE0": 0.0, "HISS": 0.06, "HSE06, relaxed": 0.01}, "share_of_the_defect's_time_in_r²SCAN": {"100 °C": "24%", "400 °C": "14%"}}, {"site": "O 131 (In4)", "hydrogen": [{"nearest_O_Å": 0.974, "next_O_Å": 1.97, "between_those_O_Å": 2.94, "nearest_O's_metals": "In at 2.16 Å (6 O), In at 2.18 Å (6 O), In at 2.54 Å (6 O)", "Bader_charge_e": 0.59}], "film's_change": {"furthest_move": "In by 1.27 Å", "move_over_0.5_Å": "1 In and 2 O", "bonds_broken": "3 In–O", "bonds_made": "5 In–O"}, "over_the_lowest_eV": {"r²SCAN": 0.15, "HSE06": 0.26, "DD-PBE0": 0.25, "HISS": 0.41, "HSE06, relaxed": 0.28}, "share_of_the_defect's_time_in_r²SCAN": {"100 °C": "11%", "400 °C": "48%"}}], "lowest_way_across_in_r²SCAN": {"steps": 24, "sites": "O 142 (In3), O 78 (In3), O 145 (In4), O 139 (In2Sn), O 85 (In4), O 96 (In3Sn), O 65 (In3), O 124 (In3), O 131 (In4), O 122 (In3), O 115 (In4), O 75 (In4), O 77 (In3), O 142 (In3)"}, "limiting_steps": [{"step": "the proton turns on its O", "top": "a saddle", "sites": ["In3"], "H_moves_Å": 2.42, "film's_change": {"furthest_move": "O by 0.45 Å"}, "hydrogen": [{"nearest_O_Å": 0.957, "next_O_Å": 2.31, "between_those_O_Å": 2.8, "nearest_O's_metals": "In at 2.15 Å (6 O), In at 2.22 Å (6 O), In at 2.61 Å (6 O)", "Bader_charge_e": 0.51}], "atoms_within_3.5_Å_of_the_moving_H_xyz": "H 0.00 0.00 0.00; O 0.44 -0.37 0.76; In -1.35 0.10 -1.80; O -0.01 -1.48 -1.77; In 2.15 -1.08 -0.34; In -0.90 0.55 2.28; O -0.80 2.22 1.02; O -0.34 2.03 -1.79; O -1.48 -2.38 0.69; O 2.17 0.28 -1.91; O -2.81 1.22 -0.79; In 0.24 -2.75 1.80; O 1.10 1.27 2.84; In 1.80 2.25 -1.65; O -0.22 -1.19 3.27; O 3.16 -0.34 1.45", "imaginary_wavenumber_cm⁻¹": 598, "over_the_lowest_site_eV": {"r²SCAN": 1.35, "HSE06": 1.28, "DD-PBE0": 1.29, "HISS": 1.29, "HSE06, relaxed": 1.29}, "prefactor_from_r²SCAN's_lowest_site_THz": {"100 °C": 28.0, "200 °C": 27.0, "300 °C": 28.0, "400 °C": 29.0}, "share_of_the_network's_resistance_in_r²SCAN": {"100 °C": "33%", "400 °C": "8%"}}, {"step": "the proton moves to another O", "top": "a saddle", "sites": ["In3", "In3"], "H_moves_Å": 3.91, "film's_change": {"furthest_move": "O by 0.41 Å"}, "hydrogen": [{"nearest_O_Å": 1.153, "next_O_Å": 1.33, "between_those_O_Å": 2.47, "nearest_O's_metals": "In at 2.19 Å (7 O), In at 2.22 Å (6 O), In at 2.23 Å (6 O)", "Bader_charge_e": 0.55}], "atoms_within_3.5_Å_of_the_moving_H_xyz": "H 0.00 0.00 0.00; O 0.34 0.89 -0.65; O -0.42 -1.17 0.47; In -0.37 -0.76 -1.90; In 0.35 -0.06 2.24; O -2.29 0.12 -0.97; In -1.54 1.98 -0.15; In 2.48 0.31 -0.45; O -0.89 1.59 1.84; O 2.11 -0.79 1.29; O 1.66 -1.48 -1.39; In 1.17 -2.67 0.27", "imaginary_wavenumber_cm⁻¹": 782, "over_the_lowest_site_eV": {"r²SCAN": 1.41, "HSE06": 1.47, "DD-PBE0": 1.47, "HISS": 1.66, "HSE06, relaxed": 1.48}, "prefactor_from_r²SCAN's_lowest_site_THz": {"100 °C": 440.0, "200 °C": 200.0, "300 °C": 130.0, "400 °C": 92.0}, "share_of_the_network's_resistance_in_r²SCAN": {"100 °C": "18%", "400 °C": "13%"}, "sets_the_barrier_in": ["r²SCAN", "HSE06", "DD-PBE0", "HISS", "HSE06, relaxed"]}, {"step": "the proton turns on its O", "top": "a saddle", "sites": ["In4"], "H_moves_Å": 1.99, "film's_change": {"furthest_move": "O by 0.95 Å", "move_over_0.5_Å": "1 O and 1 In", "bonds_broken": "2 In–O", "bonds_made": "2 In–O"}, "hydrogen": [{"nearest_O_Å": 0.97, "next_O_Å": 2.02, "between_those_O_Å": 2.95, "nearest_O's_metals": "In at 2.07 Å (5 O), In at 2.19 Å (6 O)", "Bader_charge_e": 0.57}], "atoms_within_3.5_Å_of_the_moving_H_xyz": "H 0.00 0.00 0.00; O 0.06 -0.13 -0.96; O -0.86 0.26 1.81; O 1.51 1.34 0.70; In 0.68 1.95 -1.20; In 0.46 -1.38 1.95; In -1.51 -1.44 -1.30; O -1.06 -2.31 0.65; Sn 0.07 2.05 1.91; O -0.83 2.82 0.14; O 1.78 -2.57 0.81; O 2.63 1.27 -1.73", "imaginary_wavenumber_cm⁻¹": 195, "over_the_lowest_site_eV": {"r²SCAN": 1.31, "HSE06": 1.34, "DD-PBE0": 1.34, "HISS": 1.42, "HSE06, relaxed": 1.33}, "prefactor_from_r²SCAN's_lowest_site_THz": {"100 °C": 36.0, "200 °C": 37.0, "300 °C": 38.0, "400 °C": 39.0}, "share_of_the_network's_resistance_in_r²SCAN": {"100 °C": "9%", "400 °C": "7%"}}], "long-range_barrier_eV": {"r²SCAN": 1.41, "HSE06": 1.47, "DD-PBE0": 1.47, "HISS": 1.66, "HSE06, relaxed": 1.48}, "its_range_across_methods": {"eV": 0.25, "percent_of_their_mean": 17}, "that_barrier_plus_the_lowest_site's_formation_energy_eV": {"r²SCAN": -0.57, "HSE06": -0.42, "DD-PBE0": -0.14, "HISS": 0.03, "HSE06, relaxed": -0.36}, "level_(+1/−1)_between_the_lowest_forms,_with_H⁻_alone_at_−1,_from_the_conduction_edge_eV": {"r²SCAN": 1.69, "HSE06": 1.57, "DD-PBE0": 1.3, "HISS": 1.22, "HSE06, relaxed": 1.53}, "that_level_with_the_lower_of_H⁻_and_a_hydroxyl_beside_two_trapped_electrons_eV": {"r²SCAN": 1.22, "HSE06": 1.09, "DD-PBE0": 0.81, "HISS": 0.78, "HSE06, relaxed": 1.04}, "methods_agree_on_that_one's_sign": true, "note_on_it": "In r²SCAN it rests on a shallow trap, whose electrons the band may take in a larger cell.", "diffusivity": {"100 °C": {"log10_of_D_in_cm²/s": {"r²SCAN": -19.5, "HSE06": -20.1, "DD-PBE0": -20.1, "HISS": -22.0, "HSE06, relaxed": -20.1}, "range_in_decades": 2.5, "log10_of_D_at_the_edge": "the same", "proton's_over_deuteron's_in_r²SCAN": 1.8}, "200 °C": {"log10_of_D_in_cm²/s": {"r²SCAN": -15.8, "HSE06": -16.1, "DD-PBE0": -16.1, "HISS": -17.5, "HSE06, relaxed": -16.1}, "range_in_decades": 1.7, "log10_of_D_at_the_edge": "the same", "proton's_over_deuteron's_in_r²SCAN": 1.5}, "300 °C": {"log10_of_D_in_cm²/s": {"r²SCAN": -13.3, "HSE06": -13.4, "DD-PBE0": -13.4, "HISS": -14.5, "HSE06, relaxed": -13.4}, "range_in_decades": 1.2, "log10_of_D_at_the_edge": "the same", "proton's_over_deuteron's_in_r²SCAN": 1.4}, "400 °C": {"log10_of_D_in_cm²/s": {"r²SCAN": -11.6, "HSE06": -11.6, "DD-PBE0": -11.6, "HISS": -12.4, "HSE06, relaxed": -11.6}, "range_in_decades": 0.9, "log10_of_D_at_the_edge": "the same", "proton's_over_deuteron's_in_r²SCAN": 1.3}}, "Arrhenius_fit_of_D": {"activation_energy_eV": {"r²SCAN": 1.32, "HSE06": 1.42, "DD-PBE0": 1.41, "HISS": 1.59, "HSE06, relaxed": 1.42}, "log10_of_D0_in_cm²/s": {"r²SCAN": -1.8, "HSE06": -1.0, "DD-PBE0": -1.0, "HISS": -0.5, "HSE06, relaxed": -0.9}}, "notes": ["The defect was undone at 60 minima of charge +1, and the film gained under 0.05 eV at each.", "At 2 of these sites and saddles the modes failed, or didn't suit a minimum or a saddle, so the others' stand in.", "At 2 of the converged sites and tops the run in relaxed HSE06 failed or moved away, so the HSE06 single point stands in, plus the others' mean change on relaxing.", "At 1 of the sites and tops that matter the run at the full cutoff failed or moved away, so the search's energy stands in."], "run_times": ["rough r²SCAN relaxations of a search, in our DFT code, 66 runs (153 atoms): 37 to 463 s each on 4 vCPUs (AMD EPYC, Intel Xeon).", "rough r²SCAN searches for saddles, from guesses or nudged elastic bands, with their descents, in our DFT code, 366 runs (154 atoms): 103 to 4,922 s each on 4 vCPUs (AMD EPYC, Intel Xeon).", "rough r²SCAN nudged elastic bands with twice the images, and their saddles and descents, in our DFT code (154 atoms): 797 s on 8 vCPUs (AMD EPYC).", "r²SCAN relaxation and single point, in our DFT code, 4 runs (154 atoms): 176 to 899 s each on 8 vCPUs (AMD EPYC, Intel Xeon).", "single points in HSE06, DD-PBE0, HISS, with the search for lower states, in our DFT code, 20 runs (154 atoms): 36 to 65 s each on one H100.", "HSE06 relaxation and single point, in our DFT code, 4 runs (154 atoms): 21 to 37 s each on one H100.", "the whole cell's rough r²SCAN force constants, by finite differences, in our DFT code, 20 runs (154 atoms): 104 to 169 s each on one H100.", "r²SCAN saddle search and single point, in our DFT code, 16 runs (154 atoms): 203 to 1,001 s each on 8 vCPUs (AMD EPYC, AMD EPYC 9755, Intel Xeon).", "HSE06 saddle search and single point, in our DFT code, 16 runs (154 atoms): 27 to 107 s each on one H100.", "the molecule H₂ in each method, in our DFT code (2 atoms): 97 s on 8 vCPUs (AMD EPYC)."]}